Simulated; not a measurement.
{"formula": "BiO(IO3)", "space_group": "Pca2_1", "property": "an insulator's quasiparticle gap, as photoemission measures it", "method": {"name": "a repeat of G₀W₀, starting from the crystal as relaxed in r²SCAN+rVV10", "program": "VASP 6.6.1", "settings": {"start": "r²SCAN"}, "as_run": ["G₀W₀ was repeated only on a coarser k-mesh and with the smaller bases, with no estimate of the repeat's own error. The corrections for finer meshes and for the largest basis are our DFT code's in both results, and are unchecked."], "by_quantity": ["band gap, least direct gap: G₀W₀ from r²SCAN"], "the_first_calculation_in_general": "One step of many-body perturbation theory corrects a starting functional's band edges for screened exchange and correlation. Excitons, phonons and spin–orbit coupling, which usually lower absorption edges, are left out. Started from r²SCAN it averaged 0.1 eV above 24 simple solids' measured gaps, and started from HSE06 0.3, scattering by 0.2. From r²SCAN, shallow filled d levels left gaps too narrow, by 1.4 eV in CuCl and 0.5 in ZnO, probably partly because our basis is incomplete. Our DFT code calculates the quasiparticle levels. Our own scripts extrapolate them in plane waves and k-points, interpolate the corrections onto the crystal's denser bands, and for heavy atoms may estimate spin–orbit coupling from its effect in r²SCAN."}, "caution": "Some of these results are doubtful; see the notes after them.", "values": {"band_gap_by_G₀W₀_from_r²SCAN_in_eV": 3.91, "least_direct_gap_by_G₀W₀_from_r²SCAN_in_eV": 4.13, "excess_of_the_least_direct_gap_over_the_band_gap_by_G₀W₀_from_r²SCAN_in_eV": 0.22}, "structure": {"cell": {"a": 5.621, "b": 11.016, "c": 5.702}, "sites": [["Bi", "4a", 0.016, 0.1102, 0], ["I", "4a", 0.0021, 0.368, 0.4776], ["O", "4a", 0.1177, 0.2189, 0.3859], ["O", "4a", 0.1531, 0.7017, 0.227], ["O", "4a", 0.2398, 0.001, 0.7359], ["O", "4a", 0.2418, 0.4315, 0.1342]], "relaxed_in": "r²SCAN+rVV10", "starting_structure": "a measured one from the Crystallography Open Database"}, "notes_on_the_results": {"notes": ["VASP repeated G₀W₀ from r²SCAN on the ground state's structure, with its own PAW files, on 2 k-points. A band edge lies off that mesh, so the two codes are taken to differ there as they do on it. VASP also repeated the runs that extrapolate the basis, up to a cutoff of 165 eV in the screening, on a coarse mesh. The corrections for finer meshes and higher cutoffs are our DFT code's.", "Band gap by G₀W₀: 3.91 eV with VASP's runs in place of those of our DFT code, against 3.91 from our DFT code alone. The least direct gap is 4.13 eV, against 4.13.", "G₀W₀ was repeated only on a coarser k-mesh and with the smaller bases, with no estimate of the repeat's own error. The corrections for finer meshes and for the largest basis are our DFT code's in both results, and are unchecked."]}, "run_times": {"this_calculation": ["VASP, G₀W₀@r²SCAN quasiparticle energies with their ground state, 2 runs (24 atoms, 2 k-points): 11 min (944 bands, 100 eV screening cutoff) and 12 min (1,008 bands, 105 eV screening cutoff) on 16 vCPUs (AMD EPYC).", "VASP, G₀W₀@r²SCAN quasiparticle energies with their ground state (24 atoms, 2 k-points, 1,860 bands, 165 eV screening cutoff): 11 min on 60 vCPUs (AMD EPYC).", "Together these used 18 vCPU-hours."]}}